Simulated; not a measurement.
{"material": "amorphous SiO₂/largely crystalline HfO₂ with an oxide layer of 75% Rb and 25% Ga", "family": "dipole layers between amorphous silica and largely crystalline hafnia", "design": {"dopant": "Ga", "codopant": "Rb", "share": 75}, "added_cations_1e14_per_cm2": {"Ga": 1.81, "Rb": 5.44}, "method": "Learned potentials made this structure. NEP89 quenched the two films, and PET-MAD relaxed them, and then, with every mass set to 25 u, melted the middle of the stack at 5000 K, held it at 3200 K for 4.5 ps, cooled it to 1400 K in 9 ps and then to 100 K, and relaxed it. r²SCAN at 500 eV (PAW, Γ point, dipole correction) then relaxed it for up to 12 steps, towards 0.12 eV/Å. Atoms tagged 0 stayed where the potentials put them, and those tagged 2 moved as one body. The undoped stacks' and crystalline oxides' values were calculated beforehand in the DFT code, with the same PAW files. A threshold shift is the vacuum step of a blank, which is the same stack with a layer of HfO₂, less this stack's.", "check_against_measurements": "This method missed its check: for six elements, differences between mean shifts were 0.32 V off, where 0.25 was allowed and predicting no change gives 0.44. That supports a large change's direction, and not its size. The other quantities are unchecked. No measured shift was compared for Ga. No measured shift was compared for Rb.", "limits": "There is no silicon channel, gate metal or fixed charge, and the layer was put at the interface by hand. The potentials have no explicit long-range electrostatics. PET-MAD's energies favour large dipoles more than r²SCAN's do, so it probably exaggerates differences between layers. The slab's free faces can set its gap. The melt's height is fixed by an assumed volume for each oxide, which the added thickness mostly repeats.", "note": "This is one small glass. Its step scatters from glass to glass by 0.6 to 1.2 V, depending on the layer, so only the mean of many is a prediction. A state's shares are as the DFT code divides it among the atoms, and another division would give other shares.", "zero_of_the_shifts": "The blank only adds HfO₂ to HfO₂, which should shift nothing, yet its vacuum step lies 0.26 ± 0.05 V from that of the stack with no layer, for an unknown cause. So the zero of these shifts is unsure by about that much, and those from the blank were mostly more negative than the measured ones.", "threshold_shift_of_all_cells_V": {"mean": -1.394, "standard_error": 0.114, "cells": 125, "mean_from_the_stack_with_no_layer": -1.127}, "r2SCAN": {"vacuum_step_hafnia_less_silica_eV": -0.396, "slab_gap_eV": 3.497, "highest_filled_state_shares": {"Si": 0.02, "O": 0.95, "Hf": 0.0, "Rb": 0.02, "Ga": 0.01}, "lowest_empty_state_shares": {"Si": 0.07, "O": 0.53, "Hf": 0.33, "Rb": 0.06, "Ga": 0.0}, "threshold_shift_V": -1.297, "largest_force_left_eV_per_angstrom": 0.083, "dopants": {"Ga": {"effective_coordination_number": 3.97, "oxygen_bond_angstrom": 1.845, "share_of_its_oxygens_on_Si": 0.75, "share_of_its_oxygens_on_Hf": 0.38}, "Rb": {"effective_coordination_number": 5.16, "oxygen_bond_angstrom": 2.903, "share_of_its_oxygens_on_Si": 0.72, "share_of_its_oxygens_on_Hf": 0.38}}, "Si_O_Si_bridges": 42, "oxygens_on_one_Si": 12, "O_O_bonds": 0}, "structure_from_the_learned_potentials": {"cell_angstrom": [10.5, 10.5, 29.0], "elements": "Si O O O O O Si O O O O O Si Si O Si O O O Si O O O Si O Si Si Si O O Si Si O Si Si Si O O O Si Si O Si O O Si O O O O O Si O Si O O O O Si O Si O Si O O O O O O O O O O O O O O O Hf Hf O O O O O Hf Hf Hf Hf O O O O O O O Hf O Hf Hf O Hf O Hf Hf O O O O O Hf O O O O O O Hf O O O Hf O O Hf Hf O Hf O O Hf O Hf Hf O Hf O O O O O O Hf Hf O O Rb Ga O O O Rb Ga Rb O Rb Rb Rb", "tags": "11011111001111111000010010000111011000100000100000101010101000101110011111122212122121211121221121222221222111211212211212111112221221221112221111111111111111", "positions_angstrom": [[9.13, 9.767, 14.99], [4.875, 5.542, 12.295], [5.498, 1.942, 7.668], [5.509, 7.989, 11.728], [8.38, 8.964, 16.283], [5.225, 6.17, 9.832], [2.581, 6.877, 9.291], [2.073, 1.988, 16.613], [8.62, 5.064, 6.569], [3.021, 6.167, 7.875], [3.642, 1.928, 12.475], [6.976, 3.95, 10.954], [5.095, 7.78, 10.187], [7.104, 2.631, 11.917], [6.881, 2.872, 13.486], [9.954, 2.84, 11.35], [7.52, 6.307, 11.697], [2.45, 4.68, 5.666], [6.457, 4.384, 7.897], [3.416, 8.642, 6.13], [3.221, 0.674, 7.308], [8.172, 5.762, 9.182], [1.993, 8.897, 6.925], [6.089, 3.212, 6.846], [2.496, 4.823, 16.395], [8.752, 9.887, 7.191], [2.376, 6.126, 6.36], [6.188, 8.374, 7.68], [5.011, 3.895, 5.843], [3.82, 1.358, 9.757], [4.316, 5.216, 10.803], [4.42, 2.114, 11.079], [9.232, 0.253, 5.891], [8.062, 5.132, 10.686], [3.038, 3.299, 16.407], [0.744, 7.982, 7.452], [3.233, 3.182, 7.661], [9.786, 8.64, 7.363], [1.108, 7.527, 9.004], [7.53, 5.58, 7.684], [8.826, 3.444, 6.47], [0.48, 1.343, 7.508], [0.002, 1.269, 5.949], [3.533, 9.895, 5.099], [2.77, 5.779, 10.504], [3.462, 3.5, 6.062], [7.404, 2.807, 5.998], [4.726, 8.61, 7.063], [8.807, 0.345, 8.51], [3.287, 2.171, 5.155], [6.338, 6.9, 14.076], [3.953, 1.818, 8.21], [2.536, 0.581, 14.375], [2.821, 0.724, 5.702], [4.264, 3.649, 10.572], [9.991, 2.781, 5.542], [5.952, 1.641, 11.294], [9.069, 2.975, 8.012], [6.129, 6.654, 12.568], [6.768, 6.92, 7.262], [9.789, 1.638, 8.569], [0.836, 6.633, 6.522], [3.788, 1.525, 14.095], [7.237, 9.408, 7.017], [3.556, 8.119, 9.767], [10.423, 1.987, 9.991], [0.559, 2.742, 12.427], [3.229, 7.18, 5.448], [1.272, 0.677, 5.188], [9.492, 4.419, 11.026], [7.937, 0.062, 14.194], [6.141, 8.605, 9.278], [1.416, 3.626, 18.511], [8.958, 5.385, 20.318], [9.048, 3.776, 18.249], [10.057, 5.386, 23.852], [2.0, 5.392, 23.891], [7.568, 3.644, 22.083], [2.291, 1.764, 18.703], [0.852, 0.137, 23.472], [8.918, 1.978, 20.21], [10.094, 3.636, 21.894], [2.001, 8.886, 23.891], [3.902, 3.261, 17.855], [4.801, 5.398, 23.833], [10.157, 0.152, 19.761], [3.432, 8.891, 22.356], [10.371, 3.637, 19.832], [2.356, 5.472, 18.456], [1.229, 7.103, 18.167], [4.803, 1.898, 23.834], [2.18, 9.139, 16.438], [10.094, 7.138, 21.895], [4.842, 7.143, 21.874], [0.898, 1.815, 20.163], [6.171, 1.741, 19.476], [8.685, 5.394, 22.379], [3.754, 2.977, 14.955], [8.684, 1.894, 22.379], [0.852, 7.139, 23.473], [7.57, 7.146, 22.083], [6.093, 0.146, 23.466], [4.801, 8.895, 23.83], [2.355, 8.893, 18.386], [0.853, 3.638, 23.473], [2.314, 0.138, 22.073], [4.842, 3.641, 21.878], [3.765, 8.854, 20.237], [3.746, 7.181, 18.213], [3.697, 5.234, 20.016], [6.094, 3.645, 23.466], [0.968, 5.451, 20.047], [6.576, 7.013, 18.095], [7.241, 5.396, 23.896], [3.719, 1.979, 20.233], [2.316, 3.641, 22.076], [10.057, 8.894, 23.85], [7.941, 8.699, 18.197], [10.202, 0.345, 15.605], [2.003, 1.887, 23.891], [6.188, 5.448, 20.109], [6.094, 7.146, 23.463], [6.51, 3.882, 18.202], [0.945, 8.912, 19.946], [5.125, 7.228, 19.635], [7.71, 5.418, 18.759], [1.048, 0.191, 18.237], [3.433, 1.891, 22.359], [7.244, 1.897, 23.901], [7.566, 0.147, 22.084], [5.083, 3.642, 19.648], [7.241, 8.897, 23.897], [3.432, 5.393, 22.359], [4.966, 0.136, 19.801], [2.313, 7.141, 22.072], [8.684, 8.897, 22.377], [8.911, 8.814, 20.151], [5.168, 0.805, 14.436], [6.182, 9.125, 19.289], [4.841, 0.144, 21.878], [10.061, 1.888, 23.847], [10.092, 0.134, 21.892], [10.402, 7.166, 19.806], [7.776, 2.113, 18.234], [9.837, 8.79, 13.945], [3.657, 0.137, 18.327], [8.047, 9.456, 11.715], [6.889, 1.422, 14.699], [8.611, 0.192, 18.383], [8.558, 1.983, 11.646], [7.213, 1.934, 16.396], [4.992, 8.728, 15.583], [1.475, 0.243, 15.879], [6.089, 4.653, 15.496], [9.088, 6.983, 18.246], [0.012, 6.897, 15.707], [1.018, 10.473, 12.269], [1.983, 4.697, 13.295]]}, "structure_after_r2SCAN": {"cell_angstrom": [10.5, 10.5, 29.0], "elements": "Si O O O O O Si O O O O O Si Si O Si O O O Si O O O Si O Si Si Si O O Si Si O Si Si Si O O O Si Si O Si O O Si O O O O O Si O Si O O O O Si O Si O Si O O O O O O O O O O O O O O O Hf Hf O O O O O Hf Hf Hf Hf O O O O O O O Hf O Hf Hf O Hf O Hf Hf O O O O O Hf O O O O O O Hf O O O Hf O O Hf Hf O Hf O O Hf O Hf Hf O Hf O O O O O O Hf Hf O O Rb Ga O O O Rb Ga Rb O Rb Rb Rb", "tags": "11011111001111111000010010000111011000100000100000101010101000101110011111122212122121211121221121222221222111211212211212111112221221221112221111111111111111", "positions_angstrom": [[8.994, 9.815, 14.856], [4.867, 5.547, 12.281], [5.498, 1.942, 7.668], [5.479, 7.992, 11.717], [8.224, 9.048, 16.146], [5.206, 6.175, 9.818], [2.576, 6.885, 9.285], [1.909, 2.078, 16.486], [8.62, 5.064, 6.569], [3.021, 6.167, 7.875], [3.565, 1.936, 12.418], [6.944, 3.969, 10.871], [5.081, 7.78, 10.176], [7.06, 2.663, 11.854], [6.817, 2.938, 13.408], [9.918, 2.86, 11.338], [7.495, 6.31, 11.691], [2.45, 4.68, 5.666], [6.457, 4.384, 7.897], [3.416, 8.642, 6.13], [3.221, 0.674, 7.308], [8.17, 5.792, 9.172], [1.993, 8.897, 6.925], [6.089, 3.212, 6.846], [2.363, 4.899, 16.257], [8.752, 9.887, 7.191], [2.376, 6.126, 6.36], [6.188, 8.374, 7.68], [5.011, 3.895, 5.843], [3.793, 1.356, 9.742], [4.298, 5.225, 10.795], [4.375, 2.129, 11.057], [9.232, 0.253, 5.891], [8.039, 5.15, 10.67], [2.891, 3.37, 16.289], [0.744, 7.982, 7.452], [3.233, 3.182, 7.661], [9.786, 8.64, 7.363], [1.101, 7.529, 9.002], [7.53, 5.58, 7.684], [8.826, 3.444, 6.47], [0.48, 1.343, 7.508], [0.002, 1.269, 5.949], [3.533, 9.895, 5.099], [2.755, 5.801, 10.506], [3.462, 3.5, 6.062], [7.404, 2.807, 5.998], [4.726, 8.61, 7.063], [8.807, 0.345, 8.51], [3.287, 2.171, 5.155], [6.31, 6.93, 14.068], [3.953, 1.818, 8.21], [2.44, 0.615, 14.317], [2.821, 0.724, 5.702], [4.227, 3.665, 10.549], [9.991, 2.781, 5.542], [5.912, 1.664, 11.244], [9.069, 2.975, 8.012], [6.109, 6.667, 12.564], [6.768, 6.92, 7.262], [9.789, 1.638, 8.569], [0.836, 6.633, 6.522], [3.685, 1.56, 14.039], [7.237, 9.408, 7.017], [3.55, 8.131, 9.743], [10.417, 1.999, 9.989], [0.493, 2.767, 12.445], [3.229, 7.18, 5.448], [1.272, 0.677, 5.188], [9.465, 4.438, 11.012], [7.818, 0.125, 14.044], [6.138, 8.602, 9.275], [1.279, 3.704, 18.381], [8.842, 5.472, 20.179], [8.912, 3.861, 18.118], [9.929, 5.464, 23.714], [1.872, 5.47, 23.753], [7.44, 3.722, 21.945], [2.151, 1.839, 18.573], [0.724, 0.214, 23.334], [8.783, 2.066, 20.067], [9.966, 3.714, 21.756], [1.873, 8.964, 23.753], [3.765, 3.325, 17.72], [4.673, 5.476, 23.695], [10.022, 0.228, 19.62], [3.304, 8.969, 22.218], [10.238, 3.723, 19.695], [2.216, 5.553, 18.327], [1.081, 7.175, 18.022], [4.675, 1.975, 23.696], [2.037, 9.181, 16.308], [9.966, 7.216, 21.757], [4.714, 7.221, 21.736], [0.76, 1.888, 20.024], [6.03, 1.81, 19.349], [8.557, 5.472, 22.241], [3.628, 3.031, 14.851], [8.556, 1.972, 22.24], [0.724, 7.217, 23.335], [7.442, 7.224, 21.945], [5.964, 0.224, 23.328], [4.673, 8.973, 23.692], [2.215, 8.953, 18.254], [0.725, 3.716, 23.335], [2.186, 0.216, 21.935], [4.713, 3.719, 21.74], [3.632, 8.923, 20.09], [3.607, 7.252, 18.064], [3.58, 5.326, 19.863], [5.966, 3.723, 23.328], [0.851, 5.537, 19.914], [6.426, 7.084, 17.971], [7.113, 5.474, 23.758], [3.58, 2.056, 20.095], [2.188, 3.719, 21.938], [9.929, 8.972, 23.712], [7.795, 8.779, 18.067], [10.085, 0.398, 15.416], [1.875, 1.965, 23.753], [6.065, 5.53, 20.0], [5.966, 7.224, 23.325], [6.372, 3.955, 18.098], [0.806, 8.997, 19.803], [4.978, 7.297, 19.491], [7.565, 5.5, 18.643], [0.902, 0.27, 18.075], [3.305, 1.968, 22.221], [7.116, 1.975, 23.763], [7.438, 0.225, 21.946], [4.95, 3.715, 19.532], [7.113, 8.975, 23.759], [3.304, 5.471, 22.22], [4.821, 0.212, 19.661], [2.185, 7.219, 21.933], [8.556, 8.974, 22.239], [8.771, 8.89, 20.008], [5.072, 0.855, 14.378], [6.03, 9.217, 19.114], [4.712, 0.222, 21.739], [9.933, 1.966, 23.709], [9.964, 0.212, 21.754], [10.262, 7.243, 19.665], [7.648, 2.192, 18.132], [9.675, 8.809, 13.819], [3.513, 0.215, 18.186], [8.008, 9.467, 11.624], [6.792, 1.475, 14.608], [8.481, 0.27, 18.254], [8.512, 2.013, 11.583], [7.089, 2.007, 16.291], [4.876, 8.788, 15.507], [1.336, 0.305, 15.809], [5.914, 4.677, 15.433], [8.941, 7.066, 18.109], [-0.208, 6.893, 15.566], [0.903, 10.499, 12.272], [1.889, 4.775, 13.253]]}, "run_times": ["melt and quench of 2 cells with the learned potential PET-MAD, 64 runs (158 atoms): 2,617 to 5,335 s each on 4 vCPUs (AMD EPYC, Intel Xeon).", "r²SCAN relaxation, 125 runs (158 atoms): 124 to 1,173 s each on 16 vCPUs (AMD EPYC, Intel Xeon).", "HSE06 single point, 4 runs (158 atoms): 615 to 832 s each on 16 vCPUs (Intel Xeon)."]}